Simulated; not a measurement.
{"formula": "BiCrSnO6", "space_group": "P4_2nm", "property": "lattice thermal conductivity", "of": {"temperature_K": 600}, "method": {"name": "the phonons' Boltzmann equation with three-phonon, four-phonon and isotope scattering but none by spins, and wave-like tunnelling between branches, on forces from r²SCAN+U", "program": "The DFT code, phono3py 4.13 and FourPhonon 1.3, with our own scripts for the force constants", "known_error": "In our test of r²SCAN near 300 K on 44 crystals that are bonded in three dimensions, it lay typically 13% above single crystals' measured values and 50% above polycrystals', and one in ten was off by a factor of 2. None of those was a metal or a magnet, or held hydrogen."}, "notes": ["The crystal is taken as perfectly ordered, and any mixing of its elements on one kind of site, as in a solid solution, would usually lower the conductivity, and greatly if their masses differ widely.", "The conductivity is a mean over directions, for the perfect lattice as it is at 0 K, whether or not that survives to this temperature.", "The forces are those of the antiferromagnetic state that was calculated, at 0 K. Heat that the spins carry is left out, and so is their scattering of phonons. That scattering would lower the lattice's part, above all where the spins are disordered. In our test at 300 K, MnF₂, MnO and MnTe, and NiO and Fe₂O₃ with a U, came out at 0.7 to 1.4 times their measured conductivities, but Cr₂O₃ at 3.4 times.", "The strongest bonds set the cubic forces' share, which says little of a loosely held atom.", "The carriers' medians are weighted by the heat that each mode carries, and that of the free path needn't be the product of the other two. These medians follow whichever modes still carry the heat, so more scattering can raise them.", "Branches are counted from the lowest at each wavevector.", "The phonons' mesh has 405 wavevectors, and a listed mode's share of the heat is that of all its equivalent wavevectors together. The modes nearest Γ also stand for the longer waves that the mesh misses, so their shares, and those of the lowest frequencies, depend on the mesh.", "Tunnelling between branches is in the conductivity, and is left out of the shares of the heat and of the medians.", "The heat capacity and the diffusivity too are the vibrations' alone.", "Wavevectors q are in the reciprocal axes of the conventional cell.", "The vibrations are calculated without spin–orbit coupling, which can shift them with such heavy atoms.", "The remaining notes are on the crystal's structure and ground state.", "In our tests on oxides, the gap in r²SCAN with a U missed measured ones by 0.5 eV on average, and was about as often too wide as too narrow.", "r²SCAN+U can choose the wrong magnetic order, or give one to a crystal that really has none."], "caution": "Some of these results are doubtful; see the notes after them.", "values": {"conductivity_W_per_m_K": 8.9, "conductivity_by_axis_W_per_m_K": {"a": 8.7, "b": 8.7, "c": 9.4}, "isotopically_pure_conductivity_W_per_m_K": 9.0, "conductivity_in_100_nm_grains_W_per_m_K": 5.8, "conductivity_by_axis_within_one_100_nm_grain_W_per_m_K": {"a": 6.0, "b": 6.0, "c": 5.3}, "frequency_below_which_heat_is_carried_in_100_nm_grains_cm-1": {"50%": 87, "90%": 225}, "percent_of_heat_by_the_lowest_three_branches_in_100_nm_grains": 60, "lattice_thermal_diffusivity_mm2_per_s": 2.8, "isochoric_heat_capacity_MJ_per_m3_K": 3.21, "heat_carriers": {"median_free_path_nm": 43, "median_speed_km_per_s": 3.3, "median_lifetime_ps": 12, "percent_of_heat_capacity_that_carries_half_the_heat": 0.77}, "frequency_below_which_heat_is_carried_cm-1": {"50%": 68, "90%": 174}, "percent_of_heat_by_frequency_cm-1": {"0 to 50": 24, "50 to 75": 31, "75 to 100": 19, "100 to 125": 11, "125 to 150": 4, "150 to 175": 2, "175 to 200": 2, "200 to 225": 2, "225 to 250": 2, "over 250": 5}, "percent_of_heat_by_branch": {"1": 30, "2": 18, "3": 24, "4": 5, "5": 8, "6": 2, "7 to 54": 13}, "modes_that_carry_the_most_heat": [{"branch": 3, "at": "q = (1/9, 0, 1/5)", "equivalent_wavevectors": 8, "frequency_cm-1": 68, "speed_km_per_s": 6.4, "lifetime_ps": 19, "percent_of_heat": 5.6}, {"branch": 3, "at": "q = (0, 0, 1/5)", "equivalent_wavevectors": 2, "frequency_cm-1": 52, "speed_km_per_s": 7.3, "lifetime_ps": 55, "percent_of_heat": 5.4}, {"branch": 3, "at": "q = (1/9, 0, 0)", "equivalent_wavevectors": 4, "frequency_cm-1": 44, "speed_km_per_s": 5.5, "lifetime_ps": 30, "percent_of_heat": 3.9}, {"branch": 1, "at": "q = (1/9, 0, 0)", "equivalent_wavevectors": 4, "frequency_cm-1": 28, "speed_km_per_s": 3.5, "lifetime_ps": 70, "percent_of_heat": 3.7}, {"branch": 1, "at": "q = (1/9, 0, 1/5)", "equivalent_wavevectors": 8, "frequency_cm-1": 35, "speed_km_per_s": 3.3, "lifetime_ps": 47, "percent_of_heat": 3.7}, {"branch": 1, "at": "q = (2/9, 1/9, 1/5)", "equivalent_wavevectors": 16, "frequency_cm-1": 54, "speed_km_per_s": 3.7, "lifetime_ps": 17, "percent_of_heat": 2.5}, {"branch": 1, "at": "q = (1/9, 1/9, 1/5)", "equivalent_wavevectors": 8, "frequency_cm-1": 34, "speed_km_per_s": 2.9, "lifetime_ps": 39, "percent_of_heat": 2.1}, {"branch": 2, "at": "q = (1/9, 1/9, 1/5)", "equivalent_wavevectors": 8, "frequency_cm-1": 53, "speed_km_per_s": 4.0, "lifetime_ps": 20, "percent_of_heat": 2.1}], "heat_capacity_weighted_anharmonic_linewidth_percent_of_frequency": 2.0, "cubic_forces_at_classical_thermal_displacements_percent_of_harmonic": 20, "four_phonon_percent_of_heat_carrying_phonons_scattering": 8, "tunnelling_percent_of_conductivity": 5}, "structure": {"cell": {"a": 4.735, "c": 9.557}, "sites": [["Bi", "2a", 0, 0, 0], ["Cr", "2a", 0, 0, 0.3334], ["Sn", "2a", 0, 0, 0.6674], ["O", "4c", 0.1861, 0.1861, 0.4964], ["O", "4c", 0.1921, 0.1921, 0.1744], ["O", "4c", 0.2016, 0.2016, 0.8306]], "relaxed_in": "r²SCAN+U (U = 1 eV on Cr)", "starting_structure": "a calculated one from the Alexandria database"}, "ground_state": {"method": "r²SCAN+U", "program": "dft", "energy_above_hull_meV_per_atom": 82, "magnetic_order": "antiferromagnetic"}, "notes_on_the_results": {"notes": ["The force constants were fitted to the forces in 40 randomly displaced supercells, without the long-range forces of Born charges, which couldn't be calculated.", "The conductivity would be 9% higher without four-phonon scattering, and unchanged in the relaxation-time approximation.", "Our own correction for the longest sound waves, which phono3py's mesh samples poorly, gives 14% of the conductivity.", "The grains' walls are taken to scatter every phonon. The conductivity in grains includes 0.49 W/(m K) of tunnelling, which was calculated again with the walls' scattering added to the modes' widths. The values by axis within one grain include tunnelling.", "Tunnelling isn't calculated again for the mean values without four-phonon scattering and with one isotope of each element, but is held at 0.49 W/(m K).", "By the fitted force constants, the lowest optical mode at Γ is 84 cm⁻¹, moving the atoms mostly perpendicular to c, with 69% of its kinetic energy on Bi and 25% on Sn; and the lowest mode of the waves that double the cell, at Z, is 57 cm⁻¹, moving the atoms mostly perpendicular to c, with 56% of its kinetic energy on Bi, 24% on Sn and 13% on O. A mode can be low because its atoms are heavy, so these shares needn't show which atom is held most loosely.", "A separate calculation of its harmonic spectrum, by frozen waves, found no imaginary mode at its own wavevectors.", "The remaining notes are on the crystal's structure and ground state.", "The ground state's band edges weren't searched for again with spin–orbit coupling, so its gap with that may be too wide."]}, "run_times": {"this_property": ["Drawing of randomly displaced supercells: 4 s on 4 vCPUs (AMD EPYC).", "r²SCAN+U single point, 44 runs (spin-polarised): from 46 s (108 atoms, 6 k-points) to 5.4 min (180 atoms, 12 k-points) on 16 vCPUs (AMD EPYC), summing to 79 min.", "PBEsol+U single point, 2 runs (36 atoms, 32 k-points, spin-polarised): 25 to 29 s each on 4 vCPUs (AMD EPYC).", "PBEsol+U single point, 2 runs (36 atoms, spin-polarised): 32 s (128 k-points) and 32 s (100 k-points) on 16 vCPUs (AMD EPYC).", "PBEsol+U search for the lowest filling of the orbitals (36 atoms, 9 k-points, spin-polarised, light settings): 18 s on 4 vCPUs (AMD EPYC).", "PBEsol+U relaxation (36 atoms, 75 k-points, spin-polarised, 5 steps): 27 s on 16 vCPUs (AMD EPYC).", "PBEsol+U single point with band energies, 2 runs (36 atoms, 100 k-points, spin-polarised): 29 s (bands at 3 k-points) and 50 s (bands at 34 k-points) on 16 vCPUs (AMD EPYC).", "phono3py and FourPhonon, phonon Boltzmann transport with three-phonon scattering and randomly sampled four-phonon processes, after a fit of force constants to given forces (18 atoms, 405 three-phonon q-points): 2.6 min on 16 vCPUs (Intel Xeon).", "Together these used 22 vCPU-hours."]}}